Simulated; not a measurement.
{"material": "amorphous SiO₂/largely crystalline HfO₂ with an oxide layer of 75% Dy and 25% Ti", "family": "dipole layers between amorphous silica and largely crystalline hafnia", "design": {"dopant": "Dy", "codopant": "Ti", "share": 25}, "added_cations_1e14_per_cm2": {"Dy": 5.44, "Ti": 1.81}, "method": "Learned potentials made this structure. NEP89 quenched the two films, and PET-MAD relaxed them, and then, with every mass set to 25 u, melted the middle of the stack at 5000 K, held it at 3200 K for 4.5 ps, cooled it to 1400 K in 9 ps and then to 100 K, and relaxed it. r²SCAN in our DFT code at 500 eV (PAW, Γ point, dipole correction) then relaxed it for up to 12 steps, towards 0.12 eV/Å. Atoms tagged 0 stayed where the potentials put them, and those tagged 2 moved as one body. The undoped stacks' and crystalline oxides' values were calculated beforehand in our DFT code, with the same PAW files. A threshold shift is the vacuum step of a blank, which is the same stack with a layer of HfO₂, less this stack's. The learned potential is poor for open 4f shells, so it melted Y in place of Dy, and only the DFT relaxation tells the two apart. There Dy is trivalent, with its 4f electrons held in the core, so their levels are left out of the gap.", "check_against_measurements": "This method missed its check: for six elements, differences between mean shifts were 0.32 V off, where 0.25 was allowed and predicting no change gives 0.44. That supports a large change's direction, and not its size. The other quantities are unchecked. Measured with Dy alone, in other stacks: about −0.25 V from a 1 nm cap, of which an unknown share reached the interface (Van Elshocht et al., Journal of Vacuum Science and Technology B 27, 209, 2009). Measured with Ti alone, in other stacks: about +0.25 V for 1 nm of its oxide (Maeng et al., Applied Physics Letters 96, 082905, 2010).", "limits": "There is no silicon channel, gate metal or fixed charge, and the layer was put at the interface by hand. The potentials have no explicit long-range electrostatics. PET-MAD's energies favour large dipoles more than r²SCAN's do, so it probably exaggerates differences between layers. The slab's free faces can set its gap. The melt's height is fixed by an assumed volume for each oxide, which the added thickness mostly repeats.", "note": "This is one small glass. Its step scatters from glass to glass by 0.6 to 1.2 V, depending on the layer, so only the mean of many is a prediction. A state's shares are as our DFT code divides it among the atoms, and another division would give other shares.", "caution": "Some of these results are doubtful; see the notes after them.", "zero_of_the_shifts": "The blank only adds HfO₂ to HfO₂, which should shift nothing, yet its vacuum step lies 0.26 ± 0.05 V from that of the stack with no layer, for an unknown cause. So the zero of these shifts is unsure by about that much, and those from the blank were mostly more negative than the measured ones. This layer's mean shift is negative from the blank and positive from the stack with no layer, so the calculation doesn't show which way it moves a threshold.", "threshold_shift_of_all_cells_V": {"mean": -0.188, "standard_error": 0.069, "cells": 127, "mean_from_the_stack_with_no_layer": 0.077}, "r2SCAN": {"vacuum_step_hafnia_less_silica_eV": 0.004, "slab_gap_eV": 3.401, "highest_filled_state_shares": {"O": 0.95, "Si": 0.0, "Hf": 0.05, "Dy": 0.0, "Ti": 0.0}, "lowest_empty_state_shares": {"O": 0.19, "Si": 0.01, "Hf": 0.02, "Dy": 0.0, "Ti": 0.78}, "threshold_shift_V": -1.553, "largest_force_left_eV_per_angstrom": 0.613, "dopants": {"Dy": {"effective_coordination_number": 5.24, "oxygen_bond_angstrom": 2.278, "share_of_its_oxygens_on_Si": 0.54, "share_of_its_oxygens_on_Hf": 0.46}, "Ti": {"effective_coordination_number": 4.38, "oxygen_bond_angstrom": 1.86, "share_of_its_oxygens_on_Si": 0.33, "share_of_its_oxygens_on_Hf": 0.56}}, "Si_O_Si_bridges": 41, "oxygens_on_one_Si": 14, "O_O_bonds": 0}, "structure_from_the_learned_potentials": {"cell_angstrom": [10.5, 10.5, 29.0], "elements": "O O Si O O O O O O O Si O O O Si Si O O Si Si O O Si Si O O Si O Si Si O Si Si Si Si Si O Si Si O Si O Si O O O O O Si O O O O O O Si O O O O O O O Si O O Si O O O O O Hf O O Hf O O O O O Hf Hf Hf O Hf O O O O Hf O O O Hf O O Hf Hf O O O O O O O Hf O O O Hf Hf Hf O O O O O O O O Hf O O O Hf Hf Hf O Hf O Hf O O Hf O O O O Hf Hf Hf O O O Dy Dy Ti Ti O O Dy O O O O O Dy O O Dy O Dy O O", "tags": "010111010010110100001001011111000111000000000101000011110111110111111000211212212211112222212211112211211212211121122121221121121222211211221221111111111111111111111", "positions_angstrom": [[8.918, 8.432, 8.29], [3.213, 0.184, 12.056], [9.775, 1.052, 7.057], [7.98, 10.118, 10.08], [9.943, 8.107, 10.656], [5.595, 0.627, 10.942], [4.837, 8.443, 7.888], [1.527, 6.258, 11.297], [6.283, 1.078, 8.504], [0.777, 1.049, 6.469], [8.318, 9.611, 15.144], [5.702, 6.305, 5.46], [0.691, 0.366, 10.998], [5.054, 6.763, 9.915], [7.134, 6.383, 6.332], [1.589, 10.309, 12.233], [3.78, 4.45, 5.205], [2.109, 9.531, 5.344], [1.842, 8.138, 6.186], [5.511, 2.351, 7.859], [7.808, 10.375, 16.526], [2.535, 3.349, 7.159], [4.111, 5.93, 5.856], [8.637, 3.484, 10.404], [6.579, 3.515, 7.636], [1.426, 8.682, 12.287], [0.38, 1.525, 9.899], [6.127, 6.581, 12.452], [0.461, 7.439, 11.74], [8.597, 8.606, 9.86], [4.159, 5.885, 7.48], [8.142, 3.76, 7.358], [2.794, 3.078, 8.728], [1.778, 3.822, 16.067], [4.845, 5.66, 13.071], [2.483, 4.876, 11.23], [8.94, 2.442, 6.757], [2.239, 0.499, 6.043], [9.228, 8.556, 6.7], [8.087, 7.658, 5.93], [5.133, 6.892, 8.323], [8.111, 5.044, 6.333], [3.501, 2.99, 5.894], [4.367, 2.756, 8.927], [4.866, 2.257, 6.384], [1.368, 0.668, 13.571], [2.849, 6.98, 5.537], [8.143, 4.397, 11.622], [3.508, 9.333, 8.218], [3.264, 0.193, 7.324], [6.653, 6.576, 7.874], [2.259, 8.384, 7.755], [7.412, 7.704, 10.513], [2.503, 4.392, 9.668], [7.083, 2.632, 15.508], [4.375, 10.082, 11.097], [0.204, 7.961, 6.242], [2.098, 3.703, 12.248], [7.56, 2.191, 10.597], [7.245, 10.327, 14.121], [5.078, 8.732, 11.608], [1.961, 8.464, 15.565], [8.663, 4.085, 8.869], [6.904, 0.828, 9.991], [3.544, 9.761, 9.75], [10.101, 2.767, 10.59], [5.929, 7.462, 11.091], [1.816, 1.921, 9.273], [8.906, 3.909, 14.134], [9.102, 10.183, 6.448], [2.8, 1.732, 5.112], [9.939, 0.973, 8.677], [10.29, 8.013, 23.462], [6.392, 7.974, 17.995], [6.519, 5.339, 18.081], [6.789, 2.766, 23.464], [2.944, 2.171, 19.365], [1.542, 4.059, 23.836], [3.289, 1.29, 22.074], [6.622, 0.302, 18.582], [10.288, 9.265, 21.878], [3.29, 2.764, 23.462], [5.944, 0.743, 15.476], [10.294, 9.048, 19.807], [8.629, 8.015, 19.29], [10.281, 4.2, 19.367], [8.54, 1.62, 23.888], [3.289, 6.541, 22.076], [6.791, 6.54, 22.076], [8.538, 9.309, 23.836], [8.54, 5.428, 22.363], [7.784, 2.867, 18.364], [10.29, 6.543, 22.072], [1.538, 1.618, 23.886], [4.787, 1.247, 18.793], [5.15, 1.749, 13.921], [5.028, 1.961, 16.928], [1.374, 1.246, 18.451], [3.29, 8.014, 23.463], [5.039, 1.618, 23.888], [1.496, 0.01, 20.231], [5.744, 4.476, 13.748], [10.289, 1.292, 22.075], [3.507, 7.953, 17.878], [7.551, 5.385, 15.728], [5.04, 6.868, 23.888], [4.948, 6.674, 18.559], [6.789, 9.264, 21.879], [10.289, 4.015, 21.882], [10.312, 10.266, 18.204], [6.76, 9.119, 19.704], [8.573, 0.97, 18.246], [6.791, 8.013, 23.463], [1.735, 0.511, 16.47], [9.531, 4.928, 17.628], [5.035, 4.059, 23.836], [8.536, 4.06, 23.838], [5.014, 5.325, 20.238], [6.79, 1.291, 22.076], [4.929, 10.391, 20.308], [8.542, 6.868, 23.888], [5.039, 0.178, 22.363], [8.535, 10.463, 20.186], [4.53, 9.863, 15.758], [3.289, 4.014, 21.878], [3.359, 4.085, 19.649], [6.841, 4.125, 19.661], [1.538, 0.179, 22.361], [4.948, 7.939, 20.108], [5.039, 5.429, 22.364], [5.039, 9.308, 23.836], [8.538, 0.179, 22.363], [6.789, 4.013, 21.88], [3.916, 4.956, 17.907], [3.135, 8.985, 19.806], [1.538, 9.309, 23.834], [1.15, 5.261, 15.741], [8.605, 5.004, 20.227], [3.29, 9.263, 21.879], [10.29, 2.764, 23.464], [8.73, 3.69, 16.107], [1.539, 5.429, 22.364], [1.538, 6.868, 23.888], [10.24, 6.85, 13.065], [9.821, 10.111, 14.8], [5.332, 4.064, 16.197], [8.141, 6.838, 17.326], [0.411, 0.975, 15.338], [3.059, 9.336, 16.617], [3.306, 3.697, 15.443], [3.184, 10.408, 18.304], [7.117, 2.821, 13.23], [4.004, 5.27, 11.736], [3.902, 6.382, 14.119], [1.542, 4.921, 20.088], [9.673, 1.84, 16.517], [5.27, 2.874, 19.782], [1.78, 6.759, 14.426], [1.502, 3.3, 17.592], [1.097, 2.737, 14.992], [2.96, 2.34, 13.666], [1.434, 7.949, 19.745], [8.24, 5.978, 13.686], [8.29, 7.975, 15.267], [10.233, 2.219, 19.254]]}, "structure_after_r2SCAN": {"cell_angstrom": [10.5, 10.5, 29.0], "elements": "O O Si O O O O O O O Si O O O Si Si O O Si Si O O Si Si O O Si O Si Si O Si Si Si Si Si O Si Si O Si O Si O O O O O Si O O O O O O Si O O O O O O O Si O O Si O O O O O Hf O O Hf O O O O O Hf Hf Hf O Hf O O O O Hf O O O Hf O O Hf Hf O O O O O O O Hf O O O Hf Hf Hf O O O O O O O O Hf O O O Hf Hf Hf O Hf O Hf O O Hf O O O O Hf Hf Hf O O O Dy Dy Ti Ti O O Dy O O O O O Dy O O Dy O Dy O O", "tags": "010111010010110100001001011111000111000000000101000011110111110111111000211212212211112222212211112211211212211121122121221121121222211211221221111111111111111111111", "positions_angstrom": [[8.918, 8.432, 8.29], [3.109, 0.103, 12.026], [9.775, 1.052, 7.057], [7.889, 10.137, 10.067], [9.776, 8.171, 10.674], [5.551, 0.668, 11.009], [4.837, 8.443, 7.888], [1.194, 6.206, 10.828], [6.283, 1.078, 8.504], [0.777, 1.049, 6.469], [7.656, 9.672, 14.743], [5.702, 6.305, 5.46], [0.684, 0.244, 10.85], [4.983, 6.7, 9.904], [7.134, 6.383, 6.332], [1.501, 10.134, 12.111], [3.78, 4.45, 5.205], [2.109, 9.531, 5.344], [1.842, 8.138, 6.186], [5.511, 2.351, 7.859], [7.237, 10.318, 16.204], [2.535, 3.349, 7.159], [4.111, 5.93, 5.856], [8.648, 3.489, 10.393], [6.579, 3.515, 7.636], [1.426, 8.519, 12.06], [0.371, 1.497, 9.892], [5.981, 6.407, 12.398], [0.349, 7.366, 11.569], [8.479, 8.62, 9.839], [4.159, 5.885, 7.48], [8.142, 3.76, 7.358], [2.794, 3.078, 8.728], [0.942, 3.764, 15.625], [4.65, 5.6, 13.062], [2.274, 4.995, 11.07], [8.94, 2.442, 6.757], [2.239, 0.499, 6.043], [9.228, 8.556, 6.7], [8.087, 7.658, 5.93], [5.133, 6.892, 8.323], [8.111, 5.044, 6.333], [3.501, 2.99, 5.894], [4.367, 2.756, 8.927], [4.866, 2.257, 6.384], [1.08, 0.442, 13.417], [2.849, 6.98, 5.537], [8.293, 4.64, 11.408], [3.508, 9.333, 8.218], [3.264, 0.193, 7.324], [6.653, 6.576, 7.874], [2.259, 8.384, 7.755], [7.287, 7.707, 10.47], [2.595, 4.454, 9.576], [6.337, 2.561, 15.504], [4.348, 10.058, 11.138], [0.204, 7.961, 6.242], [1.903, 3.774, 12.025], [7.49, 2.255, 10.615], [6.514, 10.535, 13.901], [5.049, 8.699, 11.628], [1.454, 8.173, 15.037], [8.663, 4.085, 8.869], [6.855, 0.875, 10.016], [3.599, 9.783, 9.733], [10.06, 2.692, 10.613], [5.84, 7.392, 11.1], [1.805, 1.959, 9.304], [8.282, 3.453, 13.946], [9.102, 10.183, 6.448], [2.8, 1.732, 5.112], [9.939, 0.973, 8.677], [9.414, 8.034, 23.02], [5.569, 7.987, 17.511], [5.688, 5.313, 17.54], [5.913, 2.786, 23.022], [2.042, 2.185, 19.024], [0.666, 4.079, 23.394], [2.413, 1.311, 21.633], [5.672, 0.362, 17.889], [9.412, 9.285, 21.436], [2.414, 2.785, 23.02], [5.244, 0.659, 15.59], [9.436, 8.997, 19.4], [7.753, 8.042, 18.872], [9.38, 4.187, 19.132], [7.664, 1.64, 23.447], [2.413, 6.562, 21.635], [5.915, 6.561, 21.634], [7.662, 9.329, 23.394], [7.664, 5.449, 21.922], [7.078, 2.914, 18.07], [9.414, 6.563, 21.631], [0.662, 1.638, 23.445], [3.84, 1.306, 18.416], [4.481, 1.655, 13.947], [3.993, 2.017, 16.566], [0.525, 1.217, 18.016], [2.414, 8.035, 23.022], [4.163, 1.639, 23.446], [0.644, -0.024, 19.809], [5.159, 4.112, 13.334], [9.413, 1.312, 21.634], [2.622, 7.918, 17.494], [7.129, 5.34, 15.261], [4.164, 6.889, 23.446], [4.123, 6.688, 18.08], [5.913, 9.284, 21.438], [9.413, 4.036, 21.44], [9.487, 10.24, 17.843], [5.865, 9.16, 19.202], [7.801, 0.978, 17.882], [5.915, 8.034, 23.021], [0.894, 0.295, 16.082], [8.778, 4.959, 17.39], [4.159, 4.08, 23.395], [7.66, 4.081, 23.396], [4.164, 5.379, 19.769], [5.914, 1.312, 21.635], [4.164, 10.425, 19.862], [7.666, 6.888, 23.447], [4.163, 0.198, 21.922], [7.579, 10.507, 19.712], [3.81, 9.777, 15.521], [2.413, 4.035, 21.436], [2.486, 4.112, 19.195], [5.967, 4.174, 19.223], [0.662, 0.199, 21.919], [4.123, 7.975, 19.629], [4.163, 5.449, 21.922], [4.163, 9.329, 23.395], [7.662, 0.2, 21.921], [5.913, 4.034, 21.438], [3.05, 5.0, 17.463], [2.25, 8.964, 19.38], [0.662, 9.329, 23.392], [0.166, 5.122, 15.24], [7.686, 5.086, 19.84], [2.414, 9.283, 21.437], [9.414, 2.785, 23.022], [7.986, 3.652, 15.942], [0.663, 5.449, 21.922], [0.662, 6.889, 23.447], [10.242, 6.669, 12.883], [9.07, 10.24, 14.172], [4.548, 4.1, 15.786], [7.367, 6.892, 16.838], [-0.294, 0.951, 14.91], [2.251, 9.262, 16.187], [2.46, 3.984, 14.98], [2.341, 10.39, 17.918], [6.466, 2.302, 13.232], [3.479, 5.764, 11.926], [4.019, 6.16, 14.416], [0.678, 4.937, 19.665], [9.079, 1.799, 16.219], [4.402, 2.937, 19.336], [1.666, 6.3, 14.229], [0.804, 3.204, 17.122], [0.49, 2.606, 14.529], [2.482, 2.266, 13.444], [0.565, 7.912, 19.315], [8.277, 5.608, 13.362], [7.669, 8.068, 14.889], [9.442, 2.208, 18.881]]}, "notes_on_the_results": {"known_limit": "Where our DFT code holds a lanthanide's 4f shell in the core, it uses pslibrary's PAW files with an added f projector. That projector was set by agreement with VASP, so a repeat in VASP isn't wholly independent. "}, "run_times": ["melt and quench of 2 cells with the learned potential PET-MAD, 64 runs (165 atoms): 1,990 to 5,839 s each on 4 vCPUs (AMD EPYC, Intel Xeon).", "r²SCAN relaxation in our DFT code, 128 runs (165 atoms): 114 to 1,464 s each on 16 vCPUs (AMD EPYC, Intel Xeon).", "HSE06 single point in our DFT code, 4 runs (165 atoms): 517 to 882 s each on 16 vCPUs (AMD EPYC)."]}